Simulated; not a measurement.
{"formula": "Rb2Hg2SnI4", "space_group": "I4/mmm", "property": "band gap", "method": {"name": "HSE06, without phonons or spin–orbit coupling, but for the values that name the coupling", "program": "dft", "known_error": "In our tests HSE06 closed several narrow gaps, of up to 0.3 eV, and an optical one of 0.75 eV. A zero can also be false where the real crystal has a lower symmetry."}, "notes": ["The calculation keeps the crystal's symmetry, so it could miss a gap that needs orbitals or charges to order, or atoms to pair."], "caution": "The crystal's structure or ground state is in some doubt; see the notes after the results.", "structure": {"cell": {"a": 8.913, "c": 8.788}, "sites": [["Rb", "4d", 0, 0.5, 0.25], ["Hg", "4e", 0, 0, 0.3319], ["Sn", "2a", 0, 0, 0], ["I", "8h", 0.2461, 0.2461, 0]], "relaxed_in": "r²SCAN+rVV10", "starting_structure": "a calculated one from the Alexandria database"}, "values": {"band_gap_eV": 0.0, "band_gap_with_spin_orbit_eV": 0.0}, "ground_state": {"method": "r²SCAN+rVV10", "program": "dft", "energy_above_hull_meV_per_atom": 40, "band_gap_eV": 0.0, "band_gap_with_spin_orbit_eV": 0.0, "magnetic_order": "none"}, "notes_on_the_results": {"notes": ["The valence and conduction bands overlap, by at least 0.10 eV.", "When HSE06 is made self-consistent with spin–orbit coupling, any gap is still under 0.05 eV.", "The remaining notes are on the crystal's structure and ground state.", "The ground state's bands, in r²SCAN+rVV10, touch or overlap only slightly, and that functional can close a real gap."]}, "run_times": {"this_property": ["HSE06 single point with band energies (9 atoms, 45 k-points, bands at 3 k-points): 58 s on 16 vCPUs (Intel Xeon).", "HSE06+SOC single point with band energies (9 atoms, 45 k-points, bands at 2 k-points): 2.4 min on 32 vCPUs (Intel Xeon).", "Together these used 91 vCPU-minutes."]}}